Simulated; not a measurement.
{"formula": "Sr2ScSb2", "space_group": "Ibam", "property": "relaxed structure and formation energy", "method": {"name": "r²SCAN+rVV10", "program": "dft"}, "notes": ["A learned potential took the relaxation's first steps, and DFT finished it. No distortion of lower symmetry was looked for, except any that an order of spins or orbitals brings, so the crystal may be unstable against one.", "The values with spin–orbit coupling rest on a further run, with no atom moved and the spins started along c. All the others leave it out.", "The hull is built from a list of measured and predicted phases of these elements, in the same method. Most of those were relaxed by a learned potential and then loosely by DFT, which in a few left the potential's cell as it was.", "In our tests the cohesive energies of 22 transition metals missed by 0.4 eV per atom on average, and a compound carries its elements' errors in proportion.", "Our list of phases has no other structure of this formula, so none was compared.", "Its gap is called direct or indirect in the zone of the magnetic cell, which is twice as large as the crystal's primitive cell and folds its bands.", "r²SCAN+rVV10 can choose the wrong magnetic order, or give one to a crystal that really has none."], "caution": "Some of these results are doubtful; see the notes after them.", "values": {"formation_energy_eV_per_atom": -1.105, "energy_above_hull_meV_per_atom": 74, "cohesive_energy_eV_per_atom": 3.84, "band_gap_eV": 0.1, "gap_is_direct": false, "least_direct_gap_eV": 0.39, "density_g_per_cm3": 4.44, "volume_Å3_per_atom": 34.68, "magnetic_order": "antiferromagnetic", "kind_of_order_is_decided_in_this_method": true, "net_moment_μB_per_formula_unit": 0.0, "formation_energy_with_spin_orbit_eV_per_atom": -1.106, "band_gap_with_spin_orbit_eV": 0.1, "dimensions_of_bonding": 3, "is_polar": false, "nearest_neighbours_Å": {"Sc–Sb": 2.89, "Sr–Sb": 3.32}, "neighbours": {"Sr": "5 Sb at 3.32 to 3.61 Å and 2 Sc at 3.59 Å [1 more Sb at 4.27 Å]", "Sc": "4 Sb at 2.89 Å, 2 Sc at 3.35 Å and 4 Sr at 3.59 Å", "Sb": "2 Sc at 2.89 Å (71° apart) and 5 Sr at 3.32 to 3.61 Å [1 more Sr at 4.27 Å]"}, "lowest_mixture_of_other_formulas": [{"formula": "Sr3Sb2", "space_group": "Pnma", "share_of_atoms": 0.438, "formation_energy_eV_per_atom": -1.257, "structure_is_by_analogy": true}, {"formula": "Sc5Sb3", "space_group": "Pnma", "share_of_atoms": 0.3, "formation_energy_eV_per_atom": -0.991, "structure_is_from": "the Materials Project"}, {"formula": "Sr11ScSb9", "space_group": "Iba2", "share_of_atoms": 0.263, "formation_energy_eV_per_atom": -1.265, "structure_is_by_analogy": true}], "energy_above_that_mixture_meV_per_atom": 74}, "structure": {"cell": {"a": 7.57, "b": 13.658, "c": 6.709}, "sites": [["Sr", "8j", 0.173, 0.3545, 0], ["Sc", "4a", 0, 0, 0.25], ["Sb", "8j", 0.2336, 0.1137, 0]], "relaxed_in": "r²SCAN+rVV10", "before_relaxation": {"source": "a calculated one from the Alexandria database", "space_group": "Ibam", "cell": {"a": 7.606, "b": 13.728, "c": 6.767}, "sites": [["Sr", "8j", 0.1732, 0.3543, 0], ["Sc", "4a", 0, 0, 0.25], ["Sb", "8j", 0.233, 0.1129, 0]]}}, "notes_on_the_results": {"notes": ["The formation energy is relative to fcc Sr (ferromagnetic in r²SCAN+rVV10, unlike the real metal; the moments lower that metal by about 8 meV per Sr atom), hcp Sc (ferromagnetic in r²SCAN+rVV10, unlike the real metal; the moments lower that metal by about 40 meV per Sc atom) and rhombohedral Sb.", "Spin–orbit coupling changes the gap by at most a third, and on average narrows the direct gaps by under a third of the least one, so the bands are taken not to be inverted by it.", "Calculated moments can open a gap as narrow as this crystal's in one that is really a metal, as r²SCAN's do in TaSe₂, though a real gap may also be wider."], "on_the_method": {"known_error": "On compounds with a large volume per atom in our tests, it missed measured formation enthalpies by 0.06 eV per atom and volumes by 1.7% on average. Its competing phases and elements may have used any of our builds. Put on one zero, their energies agreed within 0.13 meV per atom in nine of ten, but about one magnetic run in fifty ended in another state."}}, "run_times": {"relaxation_and_ground_state": ["The learned potential PET-MAD, first guess at the structure, which DFT may not use (10 atoms): 16 s on 4 vCPUs (AMD EPYC).", "r²SCAN+rVV10 single point, 2 runs (10 atoms): 14 s (32 k-points, spin-polarised) and 15 s (128 k-points, light settings) on 4 vCPUs (AMD EPYC).", "r²SCAN+rVV10 single point, 10 runs (spin-polarised): from 12 s (10 atoms, 128 k-points) to 39 s (20 atoms, 64 k-points, light settings) on 16 vCPUs (AMD EPYC), summing to 3.9 min.", "r²SCAN+rVV10 relaxation (10 atoms, 135 k-points, spin-polarised, 6 steps): 22 s on 16 vCPUs (AMD EPYC).", "r²SCAN+rVV10 single point (10 atoms, 128 k-points, spin-polarised, light settings): 63 s on 16 vCPUs (AMD EPYC).", "r²SCAN+rVV10 single point with band energies, 4 runs (20 atoms, spin-polarised): from 20 s (18 k-points, bands at 15 k-points) to 64 s (128 k-points, bands at 73 k-points) on 16 vCPUs (AMD EPYC), summing to 3.0 min.", "r²SCAN+rVV10+SOC single point with band energies, 2 runs (20 atoms, 18 k-points): 52 s (bands at 15 k-points) and 56 s (with a search for the band edges over many further k-points) on 16 vCPUs (AMD EPYC).", "Together these used 2.8 vCPU-hours."]}}